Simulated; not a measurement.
{"formula": "Mg4In2N", "space_group": "I4_1/amd", "property": "electric field gradients and quadrupole couplings", "method": {"name": "r²SCAN", "program": "dft", "known_error": "In our tests on 74 crystals, 83 quadrupole couplings of various elements lay typically 10% from the measured ones, and within 25% four times in five, though small ones can be far off."}, "notes": ["Spin–orbit coupling is left out, which can move the gradients at and beside In. In our tests it moved some heavy elements' by next to nothing, and Bi's in Bi₂Se₃ by over half."], "caution": "Some of these results are doubtful; see the notes after them.", "structure": {"origin_choice": 2, "cell": {"a": 4.393, "c": 26.34}, "sites": [["Mg", "8e", 0, 0.25, 0.1231], ["Mg", "8e", 0, 0.25, 0.7945], ["In", "8e", 0, 0.25, 0.2875], ["N", "4a", 0, 0.75, 0.125]], "relaxed_in": "r²SCAN", "starting_structure": "a calculated one, made by putting other elements into a structure from the Materials Project or the Crystallography Open Database and relaxing it with the learned potential PET-OMat"}, "values": {"sites": null}, "ground_state": {"method": "r²SCAN", "program": "dft", "energy_above_hull_meV_per_atom": 14, "magnetic_order": "none"}, "notes_on_the_results": {"notes": ["The gradients are for atoms at rest. Vzz is the tensor's principal value of largest size, in 10²¹ V/m², and η its asymmetry. C_Q is the size of eQVzz/h, for ¹¹⁵In, which has spin 9/2 and Q = +772 mb (Stone, IAEA, INDC(NDS)-0833, 2021). A site's number counts its element's sites in the structure's order. None is given as a value, since a gradient at In didn't settle.", "The gradient at In didn't settle, since its Vzz of about −0.28 changes by 0.43 on a coarser mesh of k-points.", "Vzz at other sites: Mg1 −3.39, Mg2 −1.95, N −0.64.", "At another element's site that isn't called unsure, a coarser mesh of k-points may change the gradient by up to a quarter, or by 0.04 × 10²¹ V/m² where it is small."]}, "run_times": {"this_property": ["r²SCAN single point with electric field gradients (14 atoms, 800 k-points): 9 s on 16 vCPUs (AMD EPYC).", "r²SCAN single point with electric field gradients (14 atoms, 400 k-points): 20 s on 4 vCPUs (AMD EPYC).", "Together these used 3.7 vCPU-minutes."]}}